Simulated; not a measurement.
{"material": "amorphous Ge₂₃In₁₈S₅₉", "family": "infrared chalcogenide glasses", "design": {"base": "S", "second": "Ge", "second_percent": 23, "third": "In", "third_percent": 18, "fourth": null, "fourth_percent": 0}, "nominal_atomic_percent": {"Ge": 23.0, "In": 18.0, "S": 59.0}, "method": "One cell of this glass, which learned potentials quenched from the melt and DFT then relaxed. One cell's values scatter about the glass's. The melts were cooled under a load, which was chosen to bring six trial glasses near their measured densities. So fast a quench leaves more disorder than a real glass has, and the composition may really crystallise or unmix. VASP then calculated the cells in r²SCAN+rVV10 at one k-point, without spin. A cell counts as relaxed if no force is over 0.15 eV/Å. A learned potential proposes how the ions follow a strain or a field, and directions in which it slides are pinned. That can leave one cell's modulus a fifth too high. The moduli are Voigt's averages, an upper bound. Neighbours are counted within 0.4 Å of the sum of their covalent radii but not across four-membered rings, and their means are over the atoms. The mean bond length averages each kind of bond's median. The formation energy is from the elements' crystals and molecules, whose runs had their own cutoff and k-meshes, with no correction. The electrons' responses are plain r²SCAN's. The spectrum is of independent electrons on a finer mesh, with the empty bands raised by HSE06's shift. Tauc's line is fitted where α is 100,000 to 400,000 per cm. The index is at 1550 nm, from that spectrum alone. The index leaves out the defects' absorption, below the Tauc gap or under 0.25 eV in r²SCAN. A nearly gapless cell's index can be a fifth from the others'.", "check_against_measurements": {"summary": "Against measurements on chalcogenide films and glasses, this method's mean error, and its root-mean-square error in a change, were: density 3% low and 4% (32 cases, and 1 with no value); Young's modulus 14% low and 20% (32 cases); index 7% high and 11% (18 cases); dielectric constant κ 4% high and 24% (8 cases, and 2 with no value); Tauc gap 22% low and 29% (27 cases). Over amorphous materials of all sorts, they were 1% high and 2% for 50 bond lengths, and 1% high and 13% for 53 coordination numbers. Between like materials the Tauc gap did no better than predicting no change. There were too few cases to judge dielectric constant κ. No formation energy or thermal conductivity was compared.", "properties": {"density": {"bar": "met", "least_change_taken_as_resolved": "10%"}, "Young's modulus": {"bar": "missed, with an error in a change of 20%, against a bar of 13% and 44% for predicting no change", "least_change_taken_as_resolved": "22%"}, "refractive index": {"bar": "missed, with an error in a change of 11%, against a bar of 3.5% and 22% for predicting no change", "least_change_taken_as_resolved": "13%"}, "mean bond length": {"bar": "missed, with an error in a change of 2.7% among films, against a bar of 2% and 22% for predicting no change", "least_change_taken_as_resolved": "4%"}, "mean coordination number": {"bar": "missed, with an error in a change of 13% (15% among films), against a bar of 10% and 69% for predicting no change", "least_change_taken_as_resolved": "17%"}}, "failed": {"Tauc gap, between like materials": "an error in a change of 29%, against a bar of 9% and 24% for predicting no change"}}, "atoms_in_the_cell": {"Ge": 23, "In": 18, "S": 59}, "density_g_per_cm3": 3.865, "youngs_modulus_gpa": 32.669, "mean_coordination": 3.06, "mean_bond_length_angstrom": 2.426, "formation_energy_ev_per_atom": -0.403, "static_dielectric_constant": 14.768, "refractive_index": 2.589, "tauc_gap_ev": 1.745, "bulk_modulus_gpa": 26.973, "shear_modulus_gpa": 12.583, "electronic_dielectric_constant": 6.761, "hse06_gap_between_levels_at_gamma_ev": 1.307, "failures": [], "structure_from_the_learned_potential": {"cubic_cell_side_angstrom": 13.317, "positions_angstrom": {"Ge": [[8.489, 9.21, 6.183], [8.922, 6.138, 10.32], [7.75, 11.045, 1.271], [2.064, 12.781, 10.152], [5.016, 1.28, 6.886], [2.007, 9.235, 0.842], [5.314, 0.453, 11.222], [10.263, 5.887, 6.911], [12.294, 10.783, 9.526], [7.737, 1.874, 5.122], [4.227, 4.829, 8.955], [3.013, 4.667, 1.991], [12.821, 2.219, 2.154], [10.205, 9.363, 2.322], [2.991, 12.566, 0.238], [10.202, 4.559, 3.702], [2.274, 7.632, 4.287], [5.959, 10.955, 8.064], [0.209, 4.839, 3.837], [9.283, 11.879, 4.39], [6.758, 4.895, 2.73], [6.039, 10.575, 12.756], [5.467, 6.654, 5.533]], "In": [[9.51, 12.505, 11.604], [3.503, 9.038, 7.434], [12.954, 11.65, 2.358], [11.033, 1.225, 5.866], [12.069, 8.297, 12.367], [5.474, 1.32, 2.735], [12.854, 8.08, 7.464], [11.974, 1.395, 9.773], [8.09, 2.387, 9.257], [2.662, 6.402, 11.893], [9.339, 1.202, 1.815], [8.161, 7.341, 0.483], [2.396, 1.501, 4.802], [0.52, 12.61, 6.944], [12.893, 5.396, 10.134], [1.611, 2.448, 12.138], [7.047, 8.033, 9.632], [6.18, 4.598, 12.367]], "S": [[7.577, 12.897, 2.736], [9.639, 4.349, 9.059], [1.041, 7.969, 2.476], [3.136, 2.437, 6.95], [9.671, 3.325, 5.527], [12.63, 5.582, 7.59], [7.283, 7.144, 6.75], [9.725, 0.485, 9.357], [5.275, 6.206, 10.644], [2.556, 1.6, 10.033], [10.327, 8.213, 7.408], [12.896, 1.63, 7.482], [1.196, 0.531, 0.331], [5.488, 4.599, 4.526], [8.669, 5.213, 12.415], [3.934, 6.502, 7.153], [7.668, 8.979, 12.019], [0.251, 6.271, 12.443], [1.42, 9.015, 5.933], [7.09, 2.964, 1.634], [11.742, 6.103, 4.198], [6.71, 2.816, 7.126], [5.834, 13.202, 8.501], [11.836, 11.261, 7.411], [1.203, 12.714, 4.649], [2.142, 5.758, 9.579], [2.942, 11.023, 1.861], [13.152, 12.594, 10.686], [5.89, 6.214, 1.155], [8.054, 10.23, 8.358], [4.847, 9.574, 9.524], [10.944, 0.171, 3.595], [4.458, 8.008, 3.975], [5.181, 10.338, 6.121], [2.506, 11.902, 8.181], [0.595, 4.436, 1.672], [11.384, 9.718, 4.053], [3.375, 4.094, 12.938], [3.178, 11.502, 11.575], [8.759, 0.098, 6.251], [10.288, 1.076, 12.914], [6.833, 2.355, 11.374], [7.074, 12.082, 11.271], [7.918, 9.142, 2.602], [4.987, 0.219, 0.446], [3.19, 2.386, 2.632], [10.694, 3.487, 1.851], [10.983, 7.067, 10.452], [10.036, 11.175, 0.961], [13.224, 2.738, 4.5], [1.954, 5.517, 4.984], [0.418, 9.095, 9.577], [3.647, 8.278, 13.06], [4.959, 0.172, 4.96], [8.561, 6.023, 3.373], [10.597, 10.328, 10.861], [0.289, 10.078, 13.057], [10.672, 7.56, 1.06], [12.589, 3.184, 11.336]]}}, "structure_relaxed_by_dft": {"cubic_cell_side_angstrom": 13.422, "positions_angstrom": {"Ge": [[8.314, 9.091, 6.588], [8.888, 5.378, 10.373], [7.688, 11.123, 1.485], [2.138, 12.807, 10.191], [5.0, 1.443, 6.964], [1.859, 9.389, 0.947], [5.38, 0.347, 11.435], [10.474, 6.22, 7.814], [12.555, 10.913, 9.568], [7.772, 2.213, 5.182], [4.334, 5.084, 9.001], [3.047, 4.642, 2.098], [12.884, 2.222, 2.277], [10.354, 9.497, 2.078], [2.94, 12.626, 0.228], [10.268, 4.617, 3.641], [2.267, 7.75, 4.224], [6.062, 11.14, 8.087], [0.162, 4.939, 3.826], [9.284, 12.157, 4.672], [6.662, 4.919, 2.685], [6.149, 10.59, 12.93], [5.874, 6.921, 5.334]], "In": [[9.747, 12.384, 11.765], [3.753, 9.016, 7.273], [12.858, 12.142, 2.382], [11.065, 1.524, 5.955], [12.271, 8.491, 12.083], [5.565, 1.226, 2.801], [13.14, 8.257, 7.467], [11.517, 1.568, 10.195], [8.032, 1.743, 9.195], [2.701, 6.527, 12.044], [9.218, 1.092, 1.262], [8.338, 7.196, 0.454], [2.415, 1.542, 4.869], [0.432, 12.922, 7.076], [13.193, 5.457, 10.113], [1.821, 2.423, 12.177], [6.879, 8.294, 9.917], [6.235, 4.532, 12.578]], "S": [[7.261, 12.533, 3.217], [9.898, 3.441, 9.398], [0.891, 8.069, 2.517], [3.085, 2.521, 7.07], [9.682, 3.702, 5.624], [12.908, 5.732, 7.61], [7.615, 7.23, 7.828], [9.75, 13.335, 9.369], [5.392, 6.314, 10.869], [2.922, 1.46, 10.194], [10.738, 8.302, 6.808], [12.741, 1.663, 7.774], [1.196, 0.548, 0.266], [5.456, 4.683, 4.48], [8.772, 4.943, 12.723], [4.227, 6.572, 7.038], [7.861, 8.992, 12.136], [0.195, 6.414, 12.45], [1.567, 9.173, 5.939], [6.904, 3.017, 1.557], [11.789, 6.182, 4.137], [6.689, 2.947, 7.249], [5.743, 13.391, 8.617], [12.062, 11.23, 7.444], [1.055, 12.933, 4.704], [2.311, 6.153, 9.626], [2.866, 11.166, 1.927], [13.347, 12.721, 10.673], [5.928, 6.338, 1.1], [8.132, 10.532, 8.548], [4.8, 9.83, 9.489], [10.82, 0.332, 3.776], [4.35, 8.209, 3.882], [5.438, 10.447, 6.097], [2.494, 12.018, 8.167], [0.636, 4.443, 1.694], [11.579, 10.002, 3.737], [3.452, 4.196, 13.026], [3.169, 11.508, 11.705], [8.715, 0.441, 6.381], [11.033, 0.877, 12.634], [6.743, 2.289, 11.357], [7.237, 12.142, 11.555], [8.141, 9.105, 2.543], [4.974, 0.158, 0.474], [3.218, 2.33, 2.645], [10.814, 3.448, 1.88], [10.853, 6.717, 10.287], [9.927, 11.471, 0.942], [13.312, 2.857, 4.602], [1.938, 5.633, 4.945], [0.478, 9.135, 9.723], [3.546, 8.427, 13.329], [4.89, 0.246, 5.11], [8.594, 6.015, 3.157], [10.798, 10.233, 10.786], [0.117, 10.273, 13.352], [10.845, 7.738, 0.775], [13.058, 3.277, 11.327]]}}, "run_times": ["melt and quench on a learned NEP in LAMMPS, and an anneal on PET-MAD-S 1.6, 6 runs (100 atoms): 1,319 to 1,863 s each on 4 vCPUs (AMD EPYC).", "r²SCAN+rVV10 relaxation in VASP, 6 runs (100 atoms): 439 to 2,518 s each on 16 vCPUs (AMD EPYC, Intel Xeon).", "r²SCAN response to a field in VASP, 4 runs (100 atoms): 1,555 to 2,574 s each on 16 vCPUs (AMD EPYC).", "r²SCAN+rVV10 force constants in VASP, 4 runs (100 atoms): 553 to 654 s each on 16 vCPUs (AMD EPYC).", "r²SCAN+rVV10 elastic constants in VASP, 6 runs (100 atoms): 804 to 1,106 s each on 16 vCPUs (AMD EPYC, Intel Xeon).", "HSE06 levels in VASP, 4 runs (100 atoms): 120 to 153 s each on 16 vCPUs (AMD EPYC).", "r²SCAN optical spectrum in VASP, 4 runs (100 atoms): 430 to 544 s each on 16 vCPUs (AMD EPYC)."]}